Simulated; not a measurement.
{"formula": "Fe4CoAl", "space_group": "P4/mmm", "property": "magnetic moments under pressure", "method": {"name": "r²SCAN, from cells of slightly less and more volume with the shape and atoms relaxed, at 0 K", "program": "dft", "known_error": "In our tests of r²SCAN on three strongly magnetic metals, the net moment's fall with pressure was within 12% of the measured one in two of them, but three times too small in YFe₂, and in 29 crystals whose d ln m/d ln V was 1 or more, another meta-GGA found no magnetic order in half, and typically differed by a factor of two in the rest."}, "notes": ["The remaining notes are on the crystal's structure and ground state.", "r²SCAN puts the magnetic metals Cr, Fe and Co too low in energy beside many of their compounds, so one that has been made can seem unstable, most of all where that element is among its competing phases.", "r²SCAN can give a metal moments that are too large, or that the real one lacks, and can choose the wrong order."], "caution": "Some of these results are doubtful; see the notes after them.", "structure": {"cell": {"a": 2.947, "c": 8.205}, "sites": [["Fe", "2g", 0, 0, 0.329], ["Fe", "2h", 0.5, 0.5, 0.1655], ["Co", "1a", 0, 0, 0], ["Al", "1d", 0.5, 0.5, 0.5]], "relaxed_in": "r²SCAN", "starting_structure": "a calculated one from the Alexandria database"}, "values": {"log_moment_slope_with_log_volume": 0.61, "hydrostatic_bulk_modulus_GPa": 166}, "ground_state": {"method": "r²SCAN", "program": "dft", "energy_above_hull_meV_per_atom": 74, "magnetic_order": "ferromagnetic"}, "notes_on_the_results": {"notes": ["With 2% less and more volume (steps of 0.02 in ln V), and the shape and atoms relaxed, in the same magnetic order, the pressure changes by +3.42 and −3.22 GPa, which is a bulk modulus of 166 GPa. Each 1% of volume changes a by 0.35% and c by 0.31%.", "The integral of the spin density's size, which is 2.29 μB per atom, changes by −1.29% when squeezed and by +1.16% when stretched, so d ln m/d ln V is 0.61. The net moment changes by −0.141 and +0.118 μB per formula unit.", "Its elastic constants didn't settle whether the structure is mechanically stable, and these results are for it with its symmetry kept."]}, "run_times": {"this_property": ["r²SCAN relaxation in a fixed cell, 5 runs (6 atoms, 1,152 k-points, spin-polarised): from 11 s (2 steps) to 18 s (4 steps) on 16 vCPUs (AMD EPYC), summing to 75 s."]}}